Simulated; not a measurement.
{"formula": "TaNb4Ni4P4", "space_group": "I4/m", "property": "plasma frequency and Fermi velocity", "method": {"name": "r²SCAN", "program": "The DFT code and BoltzTraP2 26.3.1", "known_error": "In our tests on 28 metals, its plasma frequencies missed the measured ones by 13% in the median and were mostly too high, most of all in the magnets Fe and FeSn, at 1.7 and 2.6 times the measured."}, "notes": ["BoltzTraP2 interpolated the bands from 527 irreducible k-points. The sums over the Fermi surface are at 300 K, without spin–orbit coupling. The plasma frequency is Drude's, unscreened. All electrons are taken to have one mean free path λ, which isn't calculated. Correlations that make electrons heavier are left out."], "values": {"plasma_frequency_eV": 2.38, "rms_fermi_velocity_1e5_m_per_s": 2.7, "resistivity_times_mean_free_path_1e-16_ohm_m2": 24.5, "lowest_plasma_frequency_eV": 2.3, "highest_plasma_frequency_eV": 2.54, "resistivity_times_mean_free_path_along_best_axis_1e-16_ohm_m2": 22.5, "resistivity_times_mean_free_path_along_worst_axis_1e-16_ohm_m2": 25.7}, "structure": {"cell": {"a": 9.921, "c": 3.51}, "sites": [["Ta", "2a", 0, 0, 0], ["Nb", "8h", 0.3057, 0.3688, 0], ["Ni", "8h", 0.1098, 0.5843, 0], ["P", "8h", 0.0548, 0.2605, 0]], "relaxed_in": "r²SCAN", "starting_structure": "a calculated one, made by putting other elements into a structure from the Materials Project or the Crystallography Open Database and relaxing it with the learned potential PET-OMat"}, "ground_state": {"method": "r²SCAN", "program": "dft", "energy_above_hull_meV_per_atom": 0, "magnetic_order": "none"}, "notes_on_the_results": {"notes": ["The plasma frequency is 2.30 eV in the ab plane and 2.54 along c, with a root mean square of 2.38. On their own k-mesh, these sums have 0.39 states per eV and atom at the Fermi level.", "The resistivity times λ is 25.7 × 10⁻¹⁶ Ω m² in the ab plane and 22.5 along c, with a harmonic mean of 24.5."]}, "run_times": {"this_property": ["r²SCAN single point with band energies, 5 runs (13 atoms, 324 k-points): from 12 s (bands at 96 k-points) to 27 s (bands at 320 k-points) on 16 vCPUs (AMD EPYC), summing to 1.7 min.", "BoltzTraP2, band interpolation and Boltzmann transport, 3 runs (13 atoms, 8 bands): from 4 s (96 irreducible k-points) to 5 s (527 irreducible k-points) on 4 vCPUs (AMD EPYC), summing to 13 s.", "Together these used 28 vCPU-minutes."]}}